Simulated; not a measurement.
{"formula": "Rb2InHCl6", "space_group": "Cm", "property": "effective masses", "method": {"name": "r²SCAN+rVV10 without spin–orbit coupling or phonons, as the bare bands' conductivity masses, averaged over each edge's carriers at 300 K", "program": "The DFT code and BoltzTraP2 26.3.1", "known_error": "We have no test on bands as narrow as its holes', whose masses depend strongly on the functional, and whose real carriers often hop as small polarons, while in our tests the electrons' masses of 12 semiconductors were 8% off HSE06's."}, "notes": ["A carrier's mass is the harmonic mean over directions.", "The distance to the next band is the least at one k-point, among the states within 0.1 eV of the edge.", "Coordinates of k are in the reciprocal axes of the conventional cell.", "The remaining notes are on the crystal's structure and ground state.", "The gap of a halide in r²SCAN+rVV10 is typically 25 to 35% too narrow, by our tests."], "caution": "Some of these results are doubtful; see the notes after them.", "values": {"electron_mass_mₑ": 0.63, "electron_masses_by_direction_mₑ": {"at 4° from the normal to the bc plane": 0.48, "along b": 0.69, "at 4° from c": 0.81}, "electron_density_of_states_mass_mₑ": 0.62, "effective_density_of_conduction_states_at_300_K_per_cm3": 1.2e+19, "conduction_bottom_at": "Γ", "distance_to_the_next_conduction_band_eV": 2.45, "hole_mass_mₑ": 4.2, "hole_masses_by_direction_mₑ": {"at 5° from the normal to the ab plane": 2.6, "along b": 4.3, "at 5° from a": 10}, "hole_density_of_states_mass_mₑ": 9.3, "effective_density_of_valence_states_at_300_K_per_cm3": 7.1e+20, "valence_top_at": "Γ", "distance_to_the_next_valence_band_eV": 0.0}, "structure": {"cell": {"a": 9.279, "b": 10.93, "c": 6.776, "beta": 128.97}, "sites": [["Rb", "4b", 0, 0.2417, 0], ["In", "2a", 0.4503, 0, 0.4783], ["H", "2a", -0.0713, 0, 0.4899], ["Cl", "2a", 0.1606, 0, 0.4092], ["Cl", "2a", 0.3272, 0, 0.0358], ["Cl", "2a", 0.6955, 0, 0.9426], ["Cl", "2a", 0.8469, 0, 0.59], ["Cl", "4b", 0.4947, 0.2255, 0.4915]], "relaxed_in": "r²SCAN+rVV10", "starting_structure": "a calculated one from the Alexandria database"}, "ground_state": {"method": "r²SCAN+rVV10", "program": "dft", "energy_above_hull_meV_per_atom": 25, "magnetic_order": "none"}, "notes_on_the_results": {"notes": ["HSE06 puts the valence top at zone-boundary point k = (0.5, 0.5, 0), so the holes' masses may differ from these.", "The remaining notes are on the crystal's structure and ground state.", "The crystal's relaxation moved far from the starting structure."]}, "run_times": {"this_property": ["r²SCAN+rVV10 single point with band energies, 5 runs (10 atoms, 45 k-points): from 10 s (bands at 64 k-points) to 23 s (bands at 320 k-points) on 16 vCPUs (Intel Xeon), summing to 82 s.", "r²SCAN+rVV10 single point with band energies (10 atoms, 45 k-points, bands at 5 k-points): 14 s on 4 vCPUs (Intel Xeon).", "BoltzTraP2, band interpolation and Boltzmann transport (10 atoms, 9 bands, 586 irreducible k-points): 31 s on 4 vCPUs (AMD EPYC).", "Together these used 25 vCPU-minutes."]}}